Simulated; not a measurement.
{"formula": "Y2NiIrAl4", "space_group": "Amm2", "property": "electric field gradients and quadrupole couplings", "method": {"name": "r²SCAN", "program": "our DFT code", "known_error": "These runs use's own PAW data, which differ from the ground state's."}, "notes": ["The gradients are for atoms at rest. Vzz is the tensor's principal value of largest size. A coupling is the size of eQVzz/h, for the isotope's tabulated quadrupole moment Q (Stone, IAEA, INDC(NDS)-0833, 2021). A site's number counts its element's sites in the structure's order.", "Spin–orbit coupling is left out, which can move the gradients at and beside Ir. In our tests it moved some heavy elements' by next to nothing, and Bi's in Bi₂Se₃ by over half."], "caution": "Some of these results are doubtful; see the notes after them.", "structure": {"cell": {"a": 6.984, "b": 4.091, "c": 10.301}, "sites": [["Y", "2a", 0, 0, 0], ["Y", "2b", 0.5, 0, 0.1241], ["Ni", "2a", 0, 0, 0.2754], ["Ir", "2b", 0.5, 0, 0.8457], ["Al", "4c", 0.1879, 0, 0.7187], ["Al", "4c", 0.2981, 0, 0.4]], "relaxed_in": "r²SCAN", "starting_structure": "a calculated one from the Open Quantum Materials Database"}, "values": {"sites": {"Y1": {"Vzz_1e21_V_per_m2": -7.46, "asymmetry": 0.99}, "Y2": {"Vzz_1e21_V_per_m2": -11.1, "asymmetry": 0.5}, "Ni": {"Vzz_1e21_V_per_m2": 2.49, "asymmetry": 0.4, "isotope": "61Ni", "quadrupole_coupling_size_MHz": 9.76, "highest_NQR_line_MHz": 5.01}, "Ir": {"Vzz_1e21_V_per_m2": -1.88, "asymmetry": 0.79, "Vzz_axis": "along b", "isotope": "191Ir", "quadrupole_coupling_size_MHz": 37.1, "highest_NQR_line_MHz": 20.4}, "Al1": {"Vzz_1e21_V_per_m2": 2.47, "asymmetry": 0.48, "isotope": "27Al", "quadrupole_coupling_size_MHz": 8.77, "highest_NQR_line_MHz": 2.52}, "Al2": {"Vzz_1e21_V_per_m2": 2.65, "asymmetry": 0.07, "isotope": "27Al", "quadrupole_coupling_size_MHz": 9.38, "highest_NQR_line_MHz": 2.81}}}, "ground_state": {"method": "r²SCAN", "program": "our DFT code", "energy_above_hull_meV_per_atom": 21, "magnetic_order": "none"}, "notes_on_the_results": {"notes": ["By Löwdin's projections in our DFT code, Ir's d orbitals hold 8.20 electrons, and dxy + dx²−y² − (dxz + dyz)/2 − dz² is −0.04, with z along the axis of Vzz. These counts move charge from anions to cations, so they compare only between sites with like neighbours, and to about 0.03 electron. A positive imbalance makes Vzz more positive, but uneven p orbitals, which aren't counted, often outweigh it.", "The gradient at Ir is less sure than the known error says.", "The gradient at Ni is less sure than the known error says. In our repeats of gradients over 0.3 × 10²¹ V/m² that passed our other checks, our DFT code's and VASP's sizes differed by over a quarter at 17 of 48 sites of Ni, against 4% of the sites of most other elements.", "At Y1, Y2, Ni, Al1 and Al2, a coarser mesh of k-points may change the gradient by up to a quarter, or by 0.04 × 10²¹ V/m² where it is small.", "Where the asymmetry is near 1, Vzz's sign and axis say little."]}, "run_times": {"this_property": ["Our DFT code, r²SCAN single point with electric field gradients (8 atoms, 2,700 k-points): 2.9 min on 4 vCPUs (Intel Xeon).", "Our DFT code, r²SCAN single point with electric field gradients on a coarser k-mesh as a check (8 atoms, 1,344 k-points): 36 s on 4 vCPUs (Intel Xeon).", "Our DFT code, r²SCAN single point (8 atoms, 600 k-points): 37 s on 4 vCPUs (AMD EPYC).", "Together these used 17 vCPU-minutes."]}}